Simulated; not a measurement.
{"formula": "Cs2NaEuCl6", "space_group": "Fm-3m", "property": "relaxed structure and formation energy", "method": {"name": "r²SCAN+rVV10", "program": "dft"}, "notes": ["A learned potential took the relaxation's first steps, and DFT finished it. No distortion of lower symmetry was looked for, except any that an order of spins or orbitals brings, so the crystal may be unstable against one.", "The hull is built from a list of measured and predicted phases of these elements, in the same method. Most of those were relaxed by a learned potential and then loosely by DFT, which in a few left the potential's cell as it was.", "Our list of phases has no other structure of this formula, so none was compared.", "r²SCAN puts Eu's filled 4f levels too high, which narrows the gap of a compound of divalent Eu or closes it, and its volume can be 5% too small. It also binds trivalent Eu too weakly, by about 0.6 eV for each Eu atom beyond its usual error, in our test against measurement.", "Beside the open 4f shell of trivalent Ce, Eu or Yb, the gap in r²SCAN+rVV10 usually opens at the 4f levels, and was 4 to 8 times too narrow in our tests on five oxides.", "r²SCAN+rVV10 can choose the wrong magnetic order, or give one to a crystal that really has none."], "caution": "Some of these results are doubtful; see the notes after them.", "structure": {"cell": {"a": 10.723}, "sites": [["Cs", "8c", 0.25, 0.25, 0.25], ["Na", "4a", 0, 0, 0], ["Eu", "4b", 0.5, 0.5, 0.5], ["Cl", "24e", 0.2514, 0, 0]], "relaxed_in": "r²SCAN+rVV10", "before_relaxation": {"source": "a calculated one from the Alexandria database", "space_group": "Fm-3m", "cell": {"a": 11.013}, "sites": [["Cs", "8c", 0.25, 0.25, 0.25], ["Na", "4a", 0, 0, 0], ["Eu", "4b", 0.5, 0.5, 0.5], ["Cl", "24e", 0.2534, 0, 0]]}}, "values": {"formation_energy_eV_per_atom": -2.377, "energy_above_hull_meV_per_atom": 0, "cohesive_energy_eV_per_atom": 3.67, "band_gap_eV": 0.42, "gap_is_direct": false, "least_direct_gap_eV": 0.51, "density_g_per_cm3": 3.52, "volume_Å3_per_atom": 30.82, "magnetic_order": "ferromagnetic", "kind_of_order_is_decided_in_this_method": false, "net_moment_μB_per_formula_unit": 6.0, "dimensions_of_bonding": 3, "is_polar": false, "nearest_neighbours_Å": {"Eu–Cl": 2.67, "Na–Cl": 2.7, "Cs–Cl": 3.79}, "neighbours": {"Cs": "12 Cl at 3.79 Å [CsCl₁₂ cuboctahedron]", "Na": "6 Cl at 2.70 Å [NaCl₆ octahedron]", "Eu": "6 Cl at 2.67 Å [EuCl₆ octahedron]", "Cl": "1 Eu at 2.67 Å, 1 Na at 2.70 Å and 4 Cs at 3.79 Å"}, "lowest_mixture_of_other_formulas": [{"formula": "Cs2EuCl5", "space_group": "Pnma", "share_of_atoms": 0.8, "formation_energy_eV_per_atom": -2.415, "structure_is_by_analogy": true}, {"formula": "NaCl", "space_group": "Fm-3m", "share_of_atoms": 0.2, "formation_energy_eV_per_atom": -2.147, "structure_is_from": "the Materials Project"}], "energy_above_that_mixture_meV_per_atom": -16}, "measured": ["Measured on Cs2NaEuCl6 (Fm-3m): optical gap 3.61 eV (nanostructure, UV-vis absorption)."], "notes_on_the_results": {"notes": ["Through its 6 Cl, Na shares corners with 6 Eu. Through its 6 Cl, Eu shares corners with 6 Na. That count leaves out Cs.", "The formation energy is relative to bcc Cs, bcc Na, distorted bcc Eu (antiferromagnetic in r²SCAN+rVV10) and Cl₂ molecules.", "The relaxed crystal is itself among the listed phases, one built by analogy with a form of Cs₂NaSmCl₆.", "Its Eu has a moment of about 6 μB, which marks it as trivalent, or nearly so. The real trivalent ion has no moment in its ground state, since its orbital moment, which is left out here, cancels its spin. r²SCAN+rVV10 also puts its one empty majority-spin 4f level at or just above the Fermi level, which closes any real gap or makes it far too narrow.", "The magnetic order is undecided, since the lowest states are too close to rank with confidence. The spins lie 7.5 Å or more apart and hardly couple, so they would be paramagnetic at all but the lowest temperatures.", "A distortion to a lower symmetry strains the crystal by up to 0.9% and shifts atoms by up to 0.01 Å, which is averaged out in the structure that is given.", "The band gap is indirect, from Γ to L. Both edges of the gap belong to the majority spin. The least direct gap within one spin lies at L."], "on_the_method": {"known_error": "On compounds with a large volume per atom in our tests, it missed measured formation enthalpies by 0.06 eV per atom and volumes by 1.7% on average. Its competing phases and elements may have used any of our builds. Put on one zero, their energies agreed within 0.13 meV per atom in nine of ten, but about one magnetic run in fifty ended in another state."}}, "run_times": {"relaxation_and_ground_state": ["The learned potential PET-OMat, first guess at the structure, which DFT may not use (10 atoms): 14 s on 4 vCPUs (AMD EPYC).", "r²SCAN+rVV10 single point, 5 runs (10 atoms, spin-polarised): from 15 s to 32 s (both of those: 4×4×4 k-mesh, light settings) on 4 vCPUs, summing to 2.1 min.", "r²SCAN+rVV10 single point, 4 runs (spin-polarised): from 23 s (20 atoms, 32 k-points, light settings) to 57 s (20 atoms, 150 k-points) on 16 vCPUs, summing to 2.2 min.", "r²SCAN+rVV10 relaxation, 2 runs (spin-polarised): 40 s (10 atoms, 5×5×5 k-mesh, 6 steps) and 80 s (20 atoms, 64 k-points, 4 steps) on 16 vCPUs (Intel Xeon).", "r²SCAN+rVV10 single point, 5 runs (spin-polarised): from 7 s (10 atoms, 50 k-points, light settings) to 17 s (20 atoms, 25 k-points, light settings) on 4 vCPUs, summing to 53 s.", "r²SCAN+rVV10 single point, 2 runs (20 atoms, spin-polarised): 18 s (32 k-points, light settings) and 66 s (64 k-points) on 16 vCPUs.", "r²SCAN+rVV10 relaxation (10 atoms, 4×4×4 k-mesh, spin-polarised, 5 steps): 17 s on 16 vCPUs (Intel Xeon).", "r²SCAN+rVV10 single point with band energies, 3 runs (10 atoms, 5×5×5 k-mesh, spin-polarised): from 9 s (bands at 14 k-points) to 12 s (bands at 61 k-points) on 16 vCPUs (Intel Xeon), summing to 31 s.", "Together these used 1.9 vCPU-hours."]}}